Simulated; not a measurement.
{"formula": "LiFeVSe3", "space_group": "P2_1/m", "property": "electric field gradients and quadrupole couplings", "method": {"name": "r²SCAN", "program": "dft", "known_error": "In our tests on 74 crystals, none a known magnet or with a U, 83 quadrupole couplings lay typically 10% from the measured ones, but small ones can be far off, and in four salts with nearly degenerate d orbitals Fe's Mössbauer splittings were mostly 1.6 to 3 times too large."}, "notes": ["The gradients are for atoms at rest. Vzz is the tensor's principal value of largest size. A coupling is the size of eQVzz/h, for the isotope's tabulated quadrupole moment Q (Stone, IAEA, INDC(NDS)-0833, 2021). A site's number counts its element's sites in the structure's order.", "The gradients are those of the magnetic state, whose order, uneven filling of the orbitals or slight distortion can give a site a gradient or an asymmetry that the structure's symmetry forbids. Where it makes a site's atoms differ, the largest is given. An NQR line leaves out the hyperfine field of that order, which would split it.", "The remaining notes are on the crystal's structure and ground state.", "r²SCAN can give a metal moments that are too large, or that the real one lacks, and can choose the wrong order."], "caution": "Some of these results are doubtful; see the notes after them.", "structure": {"cell": {"a": 7.378, "b": 3.6, "c": 9.057, "beta": 105.68}, "sites": [["Li", "2e", 0.262, 0.25, 0.245], ["Fe", "2e", 0.4171, 0.25, 0.9037], ["V", "2e", 0.8174, 0.25, 0.3331], ["Se", "2e", 0.4187, 0.25, 0.6445], ["Se", "2e", 0.7718, 0.25, 0.0345], ["Se", "2e", 0.926, 0.25, 0.6334]], "relaxed_in": "r²SCAN", "starting_structure": "a calculated one from the Open Quantum Materials Database"}, "values": {"sites": {"Li": {"Vzz_1e21_V_per_m2": 0.08, "asymmetry": 0.37, "isotope": "7Li", "quadrupole_coupling_size_MHz": 0.079, "highest_NQR_line_MHz": 0.04}, "Fe": {"Vzz_1e21_V_per_m2": -1.48, "asymmetry": 0.39}, "V": {"Vzz_1e21_V_per_m2": -4.36, "asymmetry": 0.48, "Vzz_axis": "towards a neighbouring Se", "isotope": "51V", "quadrupole_coupling_size_MHz": 5.49, "highest_NQR_line_MHz": 1.15}, "Se1": {"Vzz_1e21_V_per_m2": 1.3, "asymmetry": 0.79}, "Se2": {"Vzz_1e21_V_per_m2": 3.43, "asymmetry": 0.6}, "Se3": {"Vzz_1e21_V_per_m2": -4.57, "asymmetry": 0.25}}}, "ground_state": {"method": "r²SCAN", "program": "dft", "energy_above_hull_meV_per_atom": 48, "magnetic_order": "antiferromagnetic", "kind_of_order_is_decided_in_this_method": false}, "notes_on_the_results": {"notes": ["By Löwdin's projections, V's d orbitals hold 3.73 electrons, and dxy + dx²−y² − (dxz + dyz)/2 − dz² is −0.39, with z along the axis of Vzz. These counts move charge from anions to cations, so they compare only between sites with like neighbours, and to about 0.03 electron. A positive imbalance makes Vzz more positive, but uneven p orbitals, which aren't counted, often outweigh it.", "At Li, Fe, Se1, Se2 and Se3, a coarser mesh of k-points may change the gradient by up to a quarter, or by 0.04 × 10²¹ V/m² where it is small.", "The remaining notes are on the crystal's structure and ground state.", "The magnetic order is undecided, since the lowest states are too close to rank with confidence.", "The ground state's bands, in r²SCAN, touch or overlap only slightly, and that functional can close a real gap."]}, "run_times": {"this_property": ["r²SCAN single point with electric field gradients, 2 runs (24 atoms, spin-polarised): 3.3 min (180 k-points) and 8.3 min (440 k-points) on 16 vCPUs (Intel Xeon).", "r²SCAN single point (24 atoms, 180 k-points, spin-polarised): 4.0 min on 16 vCPUs (Intel Xeon).", "Together these used 4.2 vCPU-hours."]}}